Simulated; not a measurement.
{"formula": "Cr5RuRh6", "space_group": "Immm", "property": "orbital make-up of the electronic states", "method": {"name": "r²SCAN, with Löwdin's projections of the states", "program": "our DFT code", "known_error": "In our tests on 61 crystals, our DFT code and VASP agreed within 0.05 eV on a centre and 1 point on a share nine times in ten, but another choice of orbitals often changes a share by 10 to 60% of itself, and typically moves a centre by 0.1 eV, or by 0.3 for an early metal's d and 0.7 for a metal's p."}, "notes": ["Our DFT code projects the states on free atoms' orbitals, made orthogonal by Löwdin's method, and our own script averages over energy, so counts and shares are approximate.", "A shell's centre is the mean energy of the middle 80% of its filled states, over all its element's atoms, and its marks are the means around their 10% and 90% points. Its count includes its share of the bonds, so a formally empty shell has one too.", "Energies are from the Fermi level, and states are counted down to −12 eV, or −17 for Cr 3d. A shell may have gaps between its marks, so its centre is a mean and needn't be a level. Weight in a distant band can pull a mark far out, and the centre too.", "Densities of states are of both spins, and are converged to about 5%, except beside narrow peaks and in dips. Those at the Fermi level are averaged over about 0.1 eV, so beside a steep edge they take in its tail.", "The rest of the states lies in shells that aren't named, such as most elements' outer s, or in no orbital, as between the atoms. Most metals' empty p shells aren't projected on, so their neighbours' counts and shares take in part of that weight.", "The remaining notes are on the crystal's structure and ground state.", "r²SCAN puts the magnetic metals Cr, Fe and Co too low in energy beside many of their compounds, so one that has been made can seem unstable, most of all where that element is among its competing phases.", "r²SCAN can give a metal moments that are too large, or that the real one lacks, and can choose the wrong order.", "r²SCAN's large moments on Cr made several metals' volumes over 5% too large in our tests."], "caution": "The crystal's structure or ground state is in some doubt; see the notes after the results.", "structure": {"cell": {"a": 3.816, "b": 7.455, "c": 11.449}, "sites": [["Cr", "2a", 0, 0, 0], ["Cr", "4i", 0, 0, 0.3377], ["Cr", "4j", 0.5, 0, 0.1673], ["Ru", "2d", 0.5, 0, 0.5], ["Rh", "4h", 0, 0.2522, 0.5], ["Rh", "8l", 0, 0.2488, 0.1668]], "relaxed_in": "r²SCAN", "starting_structure": "a calculated one from the Alexandria database"}, "values": {"filled_shells": {"Cr 3d": {"electrons_per_atom": 4.9, "centre_eV": -1.97, "lower_mark_eV": -4.4, "upper_mark_eV": -0.4}, "Ru 4d": {"electrons_per_atom": 7.2, "centre_eV": -3.05, "lower_mark_eV": -5.1, "upper_mark_eV": -0.7}, "Rh 4d": {"electrons_per_atom": 8.2, "centre_eV": -2.89, "lower_mark_eV": -4.9, "upper_mark_eV": -0.8}}, "states_at_the_fermi_level_per_eV_per_atom": 0.91, "mean_states_per_eV_per_atom_in_ranges_from_the_fermi_level": {"−1.5 to 0 eV": 1.42, "−0.3 to 0 eV": 1.11, "0 to 0.3 eV": 0.71, "0 to 1.5 eV": 0.76}, "shares_at_the_fermi_level_percent": {"Cr 3d": 39, "Rh 4d": 37, "Ru 4d": 7, "the rest": 17}, "states_at_the_fermi_level_per_eV_per_atom_of_its_element": {"Cr 3d": 0.85, "Ru 4d": 0.73, "Rh 4d": 0.67}}, "ground_state": {"method": "r²SCAN", "program": "our DFT code", "energy_above_hull_meV_per_atom": 10, "magnetic_order": "antiferromagnetic"}, "notes_on_the_results": {"notes": ["Within 1.5 eV of the Fermi level the density of states, per eV and atom and averaged over about 0.1 eV, is highest (1.82) at −0.85 eV. Within 1.5 eV of the Fermi level it is lowest (0.54) at the upper end of that range.", "The remaining notes are on the crystal's structure and ground state.", "The ground state leaves out spin–orbit coupling, which is strong on Ru, and can change or remove the moments, and with them the order and any gap."]}, "run_times": {"this_property": ["Our DFT code, r²SCAN single point with density of states (24 atoms, 135 k-points, 918-point k-mesh for the density of states, spin-polarised): 2.3 min on 16 vCPUs (AMD EPYC)."]}}